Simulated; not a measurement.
{"formula": "DyWO4Cl", "space_group": "C2/m", "property": "dielectric response", "method": {"name": "r²SCAN perturbation theory, at 0 K", "program": "our DFT code", "known_error": "In our tests against measurements, in r²SCAN, electronic permittivities under 5, in transition metals' compounds, were typically 10% off (4 crystals), and static ones under 20 were 4% off (85, mostly measured at room temperature); in oxides with 4f in the core, three electronic ones were within 7% and four static ones under 30 were 1 to 22% off."}, "notes": ["The indices and the reflectance, at normal incidence, hold well below the gap and above the vibrations, and the polarisability is by Clausius and Mossotti's relation. A single permittivity is a mean over directions, and the single index and the reflectance follow from the mean electronic permittivity. The principal indices are listed lowest first, and the birefringence is their spread.", "Tensors have x along a and y in the plane of a and b, and a Born tensor is that of the atom at its site's listed position, with a row for each direction of the field. An element's sites are numbered in the structure's order.", "The listed frequencies are harmonic, at Γ and transverse, with each degenerate set given once. Stability away from Γ wasn't calculated.", "The values leave out spin–orbit coupling.", "The remaining notes are on the crystal's structure and ground state.", "Dy is calculated as trivalent, with its 4f electrons held in the core, so their moment and levels are left out. Its PAW file is pslibrary's, regenerated with an added f projector that was set by agreement with VASP.", "The gap in r²SCAN is usually too narrow, but the 4f levels that are left out, above all Pr's and Tb's, can really lie inside a wide gap, and make the real one narrower still.", "The ground state's values with spin–orbit coupling are our DFT code's without it, plus the changes that VASP finds in r²SCAN, since our DFT code can't add it with our PAW files that hold 4f electrons in the core."], "structure": {"cell": {"a": 10.259, "b": 7.243, "c": 6.844, "beta": 107.53}, "sites": [["Dy", "4i", 0.2231, 0, 0.1132], ["W", "4i", 0.3631, 0, 0.733], ["O", "4i", 0.2968, 0, 0.4648], ["O", "4i", 0.4564, 0, 0.1948], ["O", "8j", 0.2005, 0.3095, 0.1552], ["Cl", "4i", 0.0095, 0, 0.7644]], "relaxed_in": "r²SCAN", "starting_structure": "a calculated one from the Materials Project"}, "values": {"static_permittivity": 8.5, "electronic_permittivity": 3.37, "ionic_permittivity": 5.13, "refractive_index": 1.84, "principal_refractive_indices": [1.781, 1.85, 1.878], "birefringence": 0.097, "reflectance_below_the_gap": 0.087, "electronic_polarisability_Å3_per_formula_unit": 12.8, "static_permittivity_tensor": [[9.13, 0, -0.06], [0, 8.15, 0], [-0.06, 0, 8.22]], "electronic_permittivity_tensor": [[3.5, 0, 0.05], [0, 3.17, 0], [0.05, 0, 3.45]], "born_charges_e": [{"site": "Dy", "mean": 4.47, "tensor": [[4.75, 0, 0.09], [0, 4.24, 0], [0.09, 0, 4.41]]}, {"site": "W", "mean": 4.31, "tensor": [[4.38, 0, 0.15], [0, 3.94, 0], [-0.03, 0, 4.62]]}, {"site": "O1", "mean": -1.82, "tensor": [[-0.73, 0, -0.26], [0, -0.69, 0], [-0.25, 0, -4.03]]}, {"site": "O2", "mean": -1.86, "tensor": [[-3.7, 0, -0.91], [0, -0.7, 0], [-0.69, 0, -1.18]]}, {"site": "O3", "mean": -1.96, "tensor": [[-1.54, 0.83, 0.56], [0.83, -3.01, -0.78], [0.59, -0.55, -1.32]]}, {"site": "Cl", "mean": -1.19, "tensor": [[-1.61, 0, -0.19], [0, -0.76, 0], [-0.3, 0, -1.19]]}], "infrared_active_frequencies_cm-1": [68, 124, 131, 145, 148, 177, 213, 226, 228, 263, 277, 334, 337, 388, 787, 830, 911, 994], "permittivity_that_each_adds": [0.38, 0.38, 0.29, 0.51, 1.04, 0.83, 0.44, 0.09, 0.03, 0.09, 0.16, 0.05, 0.01, 0.08, 0.3, 0.24, 0.22, 0.01], "other_optical_frequencies_cm-1": [51, 78, 86, 101, 109, 112, 150, 158, 188, 207, 214, 235, 300, 308, 338, 367, 388, 833, 843, 867, 1003], "highest_polar_longitudinal_frequency_cm-1": 1008}, "ground_state": {"method": "r²SCAN", "program": "our DFT code", "energy_above_hull_meV_per_atom": 0, "magnetic_order_without_4f_moments": "none"}, "notes_on_the_results": {"notes": ["Of the 5.13 that the ions add to the mean permittivity, 1.04 comes from the vibration at 148 cm⁻¹ (kinetic energy 59% Dy and 30% W), 0.83 from that at 177 cm⁻¹ (51% Cl and 35% Dy) and 0.51 from that at 145 cm⁻¹ (41% Dy, 37% O and 17% W). The lowest vibration that adds 0.1 or more is at 68 cm⁻¹ (69% Cl, 18% O and 13% W), and adds 0.38. The polar vibrations' mean frequency, weighted by what each adds and taken over inverse squares, is 147 cm⁻¹.", "The lowest optical vibration's kinetic energy is 73% Cl and 13% Dy, and the highest one's 100% O.", "The structure's symmetry forbids piezoelectricity."]}, "run_times": {"this_property": ["Our DFT code, r²SCAN DFPT Γ-point phonons, permittivity and Born charges with their ground state (14 atoms, 48 k-points): 3.5 min on 16 vCPUs (AMD EPYC)."]}}